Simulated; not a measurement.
{"formula": "Ag2MgBr4", "space_group": "I-42m", "property": "Bader charges", "method": {"name": "r²SCAN+rVV10, with Bader's analysis of the density", "program": "our DFT code", "known_error": "In our tests on over 100 crystals, our DFT code's and VASP's mean charges of an element differed by 0.01 e in the median, and by about 0.3 e at most, in perchlorates, where our DFT code's match a calculation with all the electrons."}, "notes": ["A Bader charge is not an oxidation state: in a salt it's usually smaller, and in an alloy it also counts how the atoms share the space.", "Our own script averages the atoms' charges, and gives any maximum of the density on a bond between two like atoms of a non-metal or metalloid to those atoms.", "The remaining notes are on the crystal's structure and ground state.", "r²SCAN+rVV10 puts Cu's and Ag's filled d levels too high, so such a compound's gap is typically 1 to 2 eV too narrow, and can close."], "structure": {"cell": {"a": 5.948, "c": 11.828}, "sites": [["Ag", "4d", 0, 0.5, 0.25], ["Mg", "2a", 0, 0, 0], ["Br", "8i", 0.2553, 0.2553, 0.1093]], "relaxed_in": "r²SCAN+rVV10", "starting_structure": "a calculated one, made by putting other elements into a structure from the Materials Project or the Crystallography Open Database and relaxing it with the learned potential PET-OMat"}, "values": {"mean_charges_e": {"Ag": 0.48, "Mg": 1.69, "Br": -0.66}, "mean_basin_volumes_Å3": {"Ag": 24.6, "Mg": 6.6, "Br": 38.4}}, "ground_state": {"method": "r²SCAN+rVV10", "program": "our DFT code", "energy_above_hull_meV_per_atom": 87, "magnetic_order": "none"}, "run_times": {"this_property": ["Our DFT code, r²SCAN+rVV10 single point with Bader charges (7 atoms, 200 k-points): 29 s on 4 vCPUs (Intel Xeon)."]}}